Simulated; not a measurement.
{"formula": "Cs3RbK2Cl6", "space_group": "C2/m", "property": "spin–orbit splittings at the band edges", "method": {"name": "r²SCAN with spin–orbit coupling", "program": "dft", "known_error": "In our tests on 11 semiconductors with no atom heavier than tellurium, r²SCAN's split-off energies were typically 5% under the measured ones (in Carrier and Wei, arXiv:cond-mat/0403409), while its gaps are usually too narrow, and its spin splittings have had only one test against measurement (Sakano et al., arXiv:1205.3005)."}, "notes": ["The bands, and so the gap, were made self-consistent with spin–orbit coupling, with no atom moved.", "The crystal has an inversion, which with time reversal keeps every level twofold, so no band's spins are split.", "The remaining notes are on the crystal's structure and ground state.", "The gap of a halide in r²SCAN+rVV10 is typically 25 to 35% too narrow, by our tests."], "caution": "Some of these results are doubtful; see the notes after them.", "structure": {"cell": {"a": 8.061, "b": 13.954, "c": 8.209, "beta": 109.11}, "sites": [["Cs", "2a", 0, 0, 0], ["Cs", "4g", 0, 0.3362, 0], ["Rb", "2d", 0, 0.5, 0.5], ["K", "4h", 0, 0.1673, 0.5], ["Cl", "4i", 0.232, 0, 0.7224], ["Cl", "8j", 0.2463, 0.329, 0.7259]], "relaxed_in": "r²SCAN+rVV10", "starting_structure": "a calculated one from the Alexandria database"}, "values": {"r²SCAN_gap_without_the_coupling_eV": 5.63, "r²SCAN_gap_with_the_coupling_eV": 5.59, "valence_top_at": "Γ", "conduction_bottom_at": "Γ", "valence_spin_splitting_meV": 0, "valence_spin_splitting_coefficient_α_eV_Å": 0, "conduction_spin_splitting_meV": 0, "conduction_spin_splitting_coefficient_α_eV_Å": 0}, "ground_state": {"method": "r²SCAN+rVV10", "program": "dft", "energy_above_hull_meV_per_atom": 30, "magnetic_order": "none"}, "notes_on_the_results": {"notes": ["Without the coupling, the valence edge at Γ has three levels within 30 meV. With it, the second pair of levels there lies 24 meV lower than the first, and the third 142 meV lower. The closest fit to one threefold level has a split-off energy of 128 meV. That doesn't count as a value, since without the coupling another level lies only 81 meV beyond them, and may be among those pairs.", "Without the coupling, the conduction edge isn't a threefold level that lies clear of the other bands, so it gets no split-off energy."]}, "run_times": {"this_property": ["r²SCAN single point, 2 runs (12 atoms): 25 s (3×3×3 k-mesh) and 59 s (100 k-points) on 4 vCPUs (Intel Xeon).", "r²SCAN single point with band energies (12 atoms, 3×3×3 k-mesh, bands at 75 k-points): 20 s on 16 vCPUs (Intel Xeon).", "r²SCAN single point with band energies (12 atoms, 3×3×3 k-mesh, bands at 5 k-points): 10 s on 4 vCPUs (Intel Xeon).", "r²SCAN+SOC single point with band energies (12 atoms, 3×3×3 k-mesh, with a search for the band edges over many further k-points): 16 s on 16 vCPUs (Intel Xeon).", "Together these used 16 vCPU-minutes."]}}